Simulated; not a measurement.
{"series": "A metal's adatom takes a ligand from the terrace and desorbs (the metal and its face: Nb on Nb(110); the element that it takes: Br; the atoms of that element that it already has: 1; its other ligands, which are O atoms: 0)", "what_changes": "the atoms of that element on the cell's terrace", "about": "These values are gathered from the members' own records, and the series may have further members that aren't given here. A pair of members is compared in the methods that have both. The methods disagree on it if two put it in opposite orders, each by more than any stated margin, and it's otherwise too close to tell if one is within that margin. Signs are counted likewise. A percentage is null where the mean size is within the margin. Agreement between methods doesn't show that they're right.", "quantities": [{"quantity": "the barrier to the ligand's uptake, from the lowest earlier minimum, in eV", "methods_and_checks": ["Plane-wave PAW DFT on slabs in the DFT code, with no zero-point terms. A learned potential proposed the structures, r²SCAN+rVV10 converged them, and any other method is a single point on those. This sort of step hasn't been checked against measurements. In a related check of 14 measured bonds of H, O, Cl and I atoms to metals, r²SCAN+rVV10 overbound by a mean 12% (28% in the four with a halogen), where RPBE erred by 5%. RPBE has no dispersion term, so can put a state that dispersion binds, as it does a large adsorbed molecule, far too high. The methods' agreement is therefore also counted without it. Each member's path starts from just one arrangement. So a difference of several tenths of an eV, or as much as a barrier itself, may only reflect the side from which the ligand comes, or a missed path."], "members": [{"member": "1", "note": "Its own record lists a doubt. One of its adsorbed product's ligands still sits in a hollow of the terrace.", "r²SCAN+rVV10": 0.41, "rev-vdW-DF2": 0.31, "RPBE": 0.29}, {"member": "4", "note": "Its own record lists a doubt. It counts from a form of the surface 0.16 eV below the prepared one. One of its adsorbed product's ligands still sits in a hollow of the terrace.", "r²SCAN+rVV10": 0.26, "rev-vdW-DF2": 0.22, "RPBE": 0.18}], "agreement": {"margin": 0.03, "all methods but RPBE": {"on_each_member's_sign": {"agree": 2, "disagree": 0}, "on_each_pair's_order": {"agree": 1, "disagree": 0}}, "all methods": {"on_each_member's_sign": {"agree": 2, "disagree": 0}, "on_each_pair's_order": {"agree": 1, "disagree": 0}}, "rev-vdW-DF2 against r²SCAN+rVV10": {"on_each_member's_sign": {"agree": 2, "disagree": 0}, "on_each_pair's_order": {"agree": 1, "disagree": 0}, "mean_difference": -0.07, "mean_absolute_difference_as_percent_of_the_mean_size": 20.9, "mean_absolute_difference_in_changes_between_members_as_percent_of_their_mean_size": 40.0}, "RPBE against r²SCAN+rVV10": {"on_each_member's_sign": {"agree": 2, "disagree": 0}, "on_each_pair's_order": {"agree": 1, "disagree": 0}, "mean_difference": -0.1, "mean_absolute_difference_as_percent_of_the_mean_size": 29.9, "mean_absolute_difference_in_changes_between_members_as_percent_of_their_mean_size": 26.7}}}, {"quantity": "the reaction energy of the ligand's uptake, to the lowest adsorbed product found, in eV", "methods_and_checks": ["Plane-wave PAW DFT on slabs in the DFT code, with no zero-point terms. A learned potential proposed the structures, r²SCAN+rVV10 converged them, and any other method is a single point on those. This sort of step hasn't been checked against measurements. In a related check of 14 measured bonds of H, O, Cl and I atoms to metals, r²SCAN+rVV10 overbound by a mean 12% (28% in the four with a halogen), where RPBE erred by 5%. RPBE has no dispersion term, so can put a state that dispersion binds, as it does a large adsorbed molecule, far too high. The methods' agreement is therefore also counted without it."], "members": [{"member": "1", "note": "Its own record lists a doubt. One of its adsorbed product's ligands still sits in a hollow of the terrace.", "r²SCAN+rVV10": 0.04, "rev-vdW-DF2": 0.01, "RPBE": 0.02}, {"member": "4", "note": "Its own record lists a doubt. It counts from a form of the surface 0.16 eV below the prepared one. One of its adsorbed product's ligands still sits in a hollow of the terrace.", "r²SCAN+rVV10": -0.03, "rev-vdW-DF2": -0.03, "RPBE": -0.04}], "agreement": {"margin": 0.03, "all methods but RPBE": {"on_each_member's_sign": {"agree": 0, "disagree": 0, "too_close_to_tell": 2}, "on_each_pair's_order": {"agree": 1, "disagree": 0}}, "all methods": {"on_each_member's_sign": {"agree": 0, "disagree": 0, "too_close_to_tell": 2}, "on_each_pair's_order": {"agree": 1, "disagree": 0}}, "rev-vdW-DF2 against r²SCAN+rVV10": {"on_each_member's_sign": {"agree": 0, "disagree": 0, "too_close_to_tell": 2}, "on_each_pair's_order": {"agree": 1, "disagree": 0}, "mean_difference": -0.015, "mean_absolute_difference_as_percent_of_the_mean_size": 42.9, "mean_absolute_difference_in_changes_between_members_as_percent_of_their_mean_size": 42.9}, "RPBE against r²SCAN+rVV10": {"on_each_member's_sign": {"agree": 0, "disagree": 0, "too_close_to_tell": 2}, "on_each_pair's_order": {"agree": 1, "disagree": 0}, "mean_difference": -0.015, "mean_absolute_difference_as_percent_of_the_mean_size": 42.9, "mean_absolute_difference_in_changes_between_members_as_percent_of_their_mean_size": 14.3}}}, {"quantity": "the desorption energy of the lowest adsorbed product found, in eV", "methods_and_checks": ["Plane-wave PAW DFT on slabs in the DFT code, with no zero-point terms. A learned potential proposed the structures, r²SCAN+rVV10 converged them, and any other method is a single point on those. This sort of step hasn't been checked against measurements. In a related check of 14 measured bonds of H, O, Cl and I atoms to metals, r²SCAN+rVV10 overbound by a mean 12% (28% in the four with a halogen), where RPBE erred by 5%. RPBE has no dispersion term, so can put a state that dispersion binds, as it does a large adsorbed molecule, far too high. The methods' agreement is therefore also counted without it."], "members": [{"member": "1", "note": "Its own record lists a doubt. One of its adsorbed product's ligands still sits in a hollow of the terrace.", "r²SCAN+rVV10": 5.81, "rev-vdW-DF2": 5.76, "RPBE": 4.19}, {"member": "4", "note": "Its own record lists a doubt. One of its adsorbed product's ligands still sits in a hollow of the terrace.", "r²SCAN+rVV10": 5.58, "rev-vdW-DF2": 5.57, "RPBE": 3.87}], "agreement": {"margin": 0.03, "all methods but RPBE": {"on_each_member's_sign": {"agree": 2, "disagree": 0}, "on_each_pair's_order": {"agree": 1, "disagree": 0}}, "all methods": {"on_each_member's_sign": {"agree": 2, "disagree": 0}, "on_each_pair's_order": {"agree": 1, "disagree": 0}}, "rev-vdW-DF2 against r²SCAN+rVV10": {"on_each_member's_sign": {"agree": 2, "disagree": 0}, "on_each_pair's_order": {"agree": 1, "disagree": 0}, "mean_difference": -0.03, "mean_absolute_difference_as_percent_of_the_mean_size": 0.5, "mean_absolute_difference_in_changes_between_members_as_percent_of_their_mean_size": 17.4}, "RPBE against r²SCAN+rVV10": {"on_each_member's_sign": {"agree": 2, "disagree": 0}, "on_each_pair's_order": {"agree": 1, "disagree": 0}, "mean_difference": -1.66, "mean_absolute_difference_as_percent_of_the_mean_size": 29.2, "mean_absolute_difference_in_changes_between_members_as_percent_of_their_mean_size": 39.1}}}, {"quantity": "the reaction energy, to the product in the gas, in eV", "methods_and_checks": ["Plane-wave PAW DFT on slabs in the DFT code, with no zero-point terms. A learned potential proposed the structures, r²SCAN+rVV10 converged them, and any other method is a single point on those. This sort of step hasn't been checked against measurements. In a related check of 14 measured bonds of H, O, Cl and I atoms to metals, r²SCAN+rVV10 overbound by a mean 12% (28% in the four with a halogen), where RPBE erred by 5%. RPBE has no dispersion term, so can put a state that dispersion binds, as it does a large adsorbed molecule, far too high. The methods' agreement is therefore also counted without it."], "members": [{"member": "1", "note": "Its own record lists a doubt. One of its adsorbed product's ligands still sits in a hollow of the terrace.", "r²SCAN+rVV10": 5.85, "rev-vdW-DF2": 5.77, "RPBE": 4.21}, {"member": "4", "note": "Its own record lists a doubt. It counts from a form of the surface 0.16 eV below the prepared one. One of its adsorbed product's ligands still sits in a hollow of the terrace.", "r²SCAN+rVV10": 5.55, "rev-vdW-DF2": 5.53, "RPBE": 3.82}], "agreement": {"margin": 0.03, "all methods but RPBE": {"on_each_member's_sign": {"agree": 2, "disagree": 0}, "on_each_pair's_order": {"agree": 1, "disagree": 0}}, "all methods": {"on_each_member's_sign": {"agree": 2, "disagree": 0}, "on_each_pair's_order": {"agree": 1, "disagree": 0}}, "rev-vdW-DF2 against r²SCAN+rVV10": {"on_each_member's_sign": {"agree": 2, "disagree": 0}, "on_each_pair's_order": {"agree": 1, "disagree": 0}, "mean_difference": -0.05, "mean_absolute_difference_as_percent_of_the_mean_size": 0.9, "mean_absolute_difference_in_changes_between_members_as_percent_of_their_mean_size": 20.0}, "RPBE against r²SCAN+rVV10": {"on_each_member's_sign": {"agree": 2, "disagree": 0}, "on_each_pair's_order": {"agree": 1, "disagree": 0}, "mean_difference": -1.68, "mean_absolute_difference_as_percent_of_the_mean_size": 29.6, "mean_absolute_difference_in_changes_between_members_as_percent_of_their_mean_size": 30.0}}}]}